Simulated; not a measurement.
{"film": "amorphous In–Ga–Zn oxide (In:Ga:Zn = 2:1:3)", "defect": "one H in an oxygen vacancy", "method": "Plane-wave PAW DFT in VASP 6.6.1, with the potentials In_d, Ga_d_GW, Zn, O and H, at 450 eV, in a periodic amorphous cell of about 72 metal atoms, made self-consistent at the one k-point (¼, ¼, ¼). Each run begins with a rough one in PBEsol, which in a charged cell gives a BRMIX warning, as it starts from neutral atoms. Every run is a single point at a structure that r²SCAN relaxed in our DFT code, in a cell that a learned potential had quenched. A defect's structure is a minimum from a search about one site. It needn't be the lowest there, nor its charge the stable one. The cell has one defect for about 100 O, and a uniform background cancels any charge. Its O are matched to the perfect film's by the least movement, which also names any vacant site, and a distance from the defect is from the nearest of that site and its H. r²SCAN and LAK are meta-GGAs, and HSE06 is a screened hybrid. A quadrupole coupling, as NMR sees it, is C_Q = eQV_zz/h, where V_zz is the largest principal value in size of the electric field gradient at the nucleus, with the atoms at rest and no spin. η is that tensor's asymmetry, from 0 to 1, and near 1 the sign of C_Q means little. Q is 2.85783 for ²H, −25.58 for ¹⁷O, 772 for ¹¹⁵In, 107 for ⁷¹Ga and 122 for ⁶⁷Zn, in mb (Pyykkö, Mol. Phys. 116, 1328, 2018), the last good to 8%. The cores are frozen, so their polarisation is left out. The atoms described are any H, any hydroxyl's O, the nearest metal to any H on metal and, where electrons are trapped, the nearby metal or pair of metals whose spheres gain most s electrons in r²SCAN. Beside an H, those must also match the metals that hold the electrons in our DFT code. If that leaves no O or no metal, the most changed one is added, which is that within 4 Å whose 1s level the defect moves most, up or down. In, Ga and Zn count as bonded to O within 2.65, 2.35 and 2.5 Å, and to H within 2.45, 2.2 and 2.25, and H to O within 1.3.", "film's_making": "The film is modelled by 7 cubic, periodic and stoichiometric cells of 162 atoms, with no surface and no hydrogen of their own. A learned potential cooled each from a melt, at 10 K/ps from 1,900 to 700 K, at no pressure. 3 more of this film's cells were dropped for beginning to crystallise. r²SCAN relaxed the cells to zero pressure, though a cube keeps a shear stress of about 1 GPa, and aged them: it put a vacancy (neutral, and +2) or a proton at each O, or a hydride beside each metal atom, relaxed, undid that and relaxed again, and kept any form that was over 0.04 eV lower with no O–O or metal–metal bond. A wider search can still find lower ones. A sputtered or ALD film isn't made so, and its structure may differ.", "known_errors": "Against PySCF's r²SCAN with all electrons in 11 small molecules, the gradients at In, Ga and Zn were on average 10 to 12% too small with the usual potentials, and 2 to 4% with semicore ones, which free the next s and p shells. With either they were about 4% too small at O, and 3% too large at H. In four cells of amorphous InGaZnO₄, semicore potentials raised In's by 10%, Ga's by 9% and Zn's by 4%. No value here is corrected for that. In five defects' cells with the usual potentials, a cutoff of 600 eV or four k-points moved an element's in r²SCAN by under 1% on average. No larger cell was tried, and no second code has repeated a film.", "lab_check": "Against seven measured couplings of Zn, Ga and O in crystalline oxides and hydroxides, r²SCAN's median miss was 20%, which misses our bar of 15%, LAK's 20% and HSE06's 18%. r²SCAN's were 20 to 26% too small at three Ga, 43% at the one Zn, and up to 17% too large at three O. With semicore potentials, which we tried afterwards, its median miss was 18%. We found none at In or H, or in a film.", "series": "Quadrupole couplings: single H atoms in oxygen vacancies in amorphous In–Ga–Zn oxide (In:Ga:Zn = 2:1:3)", "cell": {"name": "cell 1, site 117", "atoms_with_no_defect": "In24 Ga12 Zn36 O90", "side_Å": 12.56, "film's_density_g/cm³": 6.06}, "charge": "−1", "hydrogen_is": "H on metal", "metals_about_the_vacant_site_in_the_perfect_film": "In2Zn", "atoms_within_4_Å_of_the_defect_or_described_below,_by_their_numbers_in_this_cell,_xyz_in_Å": "the vacant site: -0.12 -0.05 -0.28; H 161: 0.00 0.00 0.00; Zn 48: 1.55 0.35 0.30; In 20: 0.19 -1.47 -1.80; In 18: -1.39 0.07 1.58; O 158: 0.39 0.49 -2.86; O 91: -1.34 2.13 1.06; O 74: -2.86 0.11 -0.14; O 97: 1.70 2.27 -0.12; O 127: 2.50 -0.65 -1.25; O 118: 0.22 0.23 2.94; O 106: -1.60 -1.96 1.63; O 153: 2.84 -0.64 1.30; In 2: 0.81 2.58 -2.05; O 105: -1.85 -1.48 -2.84; Zn 42: 0.32 3.28 0.87; In 7: -0.91 -3.34 0.24; Zn 65: -3.12 -1.41 -1.31; In 21: -2.86 2.09 -0.85; O 107: -1.29 3.27 -1.64; Zn 58: 2.07 -0.73 3.09; O 154: -2.66 1.38 -2.93", "about_this_form": ["Its H is bonded as at charge +1, and metals nearby trap the two further electrons. Except in Ga-rich films with no In, such forms nearly always lie over their site's form at +1 in HSE06, even with the Fermi level at the conduction edge.", "The film doesn't go back once this defect is undone, so its changes include a lasting rearrangement."], "nuclei": [{"nucleus": "²H of atom 161", "is": "an H on metal", "neighbours_(and_how_many_O_each_metal_has)": "Zn at 1.61 Å (3 O), In at 2.11 Å (5 O), In at 2.33 Å (4 O); nearest O at 2.73 and 2.84 Å", "C_Q_MHz": {"r²SCAN": 0.053, "LAK": 0.054, "HSE06": 0.054}, "η": {"r²SCAN": 0.55, "LAK": 0.56, "HSE06": 0.56}}, {"nucleus": "¹⁷O of atom 74", "is": "the most changed O within 4 Å", "neighbours_(and_how_many_O_each_metal_has)": "Zn at 1.94 Å (4 O), Zn at 1.99 Å (4 O), In at 2.10 Å (6 O), In at 2.25 Å (5 O)", "from_the_defect_Å": 2.75, "in_the_perfect_film": "Zn at 1.91 Å (4 O), Zn at 1.95 Å (4 O), In at 2.09 Å (6 O), In at 2.27 Å (6 O)", "moved_from_there_Å": 0.13, "in_the_perfect_film_in_r²SCAN": {"C_Q_MHz": -2.5, "η": 0.82}, "C_Q_MHz": {"r²SCAN": -2.2, "LAK": -2.1, "HSE06": -2.3}, "η": {"r²SCAN": 0.41, "LAK": 0.45, "HSE06": 0.37}}, {"nucleus": "⁶⁷Zn of atom 48", "is": "the nearest metal to an H on metal", "neighbours": "O at 1.91, 1.97 and 2.08 Å; H at 1.61 Å; nearest metal Zn at 3.03 Å", "from_the_defect_Å": 1.61, "in_the_perfect_film": "O at 1.89, 1.90, 1.98 and 2.16 Å; nearest metal Zn at 3.00 Å", "moved_from_there_Å": 0.1, "in_the_perfect_film_in_r²SCAN": {"C_Q_MHz": 33.8, "η": 0.78}, "C_Q_MHz": {"r²SCAN": 25.5, "LAK": 26.1, "HSE06": 26.3}, "η": {"r²SCAN": 0.89, "LAK": 0.87, "HSE06": 0.9}}, {"nucleus": "¹¹⁵In of atom 20", "is": "a metal with a share of the trapped electrons", "neighbours": "O at 2.12, 2.23, 2.29 and 2.51 Å; H at 2.33 Å; nearest metal In at 2.98 Å", "from_the_defect_Å": 2.1, "in_the_perfect_film": "O at 2.05, 2.12, 2.21, 2.23, 2.30 and 2.38 Å; nearest metal Zn at 3.01 Å", "moved_from_there_Å": 0.27, "s_electrons_gained_in_r²SCAN": 0.14, "in_the_perfect_film_in_r²SCAN": {"C_Q_MHz": -304, "η": 0.94}, "C_Q_MHz": {"r²SCAN": 230, "LAK": -241, "HSE06": 243}, "η": {"r²SCAN": 0.96, "LAK": 0.97, "HSE06": 0.99}}, {"nucleus": "¹¹⁵In of atom 7", "is": "a metal with a share of the trapped electrons", "neighbours": "O at 2.07, 2.19, 2.24 and 2.34 Å; nearest metal In at 2.98 Å", "from_the_defect_Å": 3.42, "in_the_perfect_film": "O at 2.04, 2.08, 2.16, 2.18 and 2.28 Å; nearest metal Zn at 3.05 Å", "moved_from_there_Å": 0.3, "s_electrons_gained_in_r²SCAN": 0.09, "in_the_perfect_film_in_r²SCAN": {"C_Q_MHz": -194, "η": 0.61}, "C_Q_MHz": {"r²SCAN": -220, "LAK": -223, "HSE06": -237}, "η": {"r²SCAN": 0.88, "LAK": 0.91, "HSE06": 0.9}}], "other_atoms_within_4_Å": {"columns": "the atom (and its neighbours), its distance from the defect in Å, C_Q in MHz in the perfect film in r²SCAN, the same here in r²SCAN, LAK and HSE06, and η here in r²SCAN", "rows": ["In 18 (5 O and 1 H, was 6 O) 2.11 -155 282 280 295 0.78", "O 158 (In3Zn) 2.68 -1.01 1.40 1.33 1.49 0.35", "O 91 (In3Zn) 2.73 2.00 1.86 1.70 1.96 0.67", "O 97 (InZn3) 2.84 -2.51 -2.03 -2.00 -2.09 0.70", "O 127 (InGa2Zn) 2.85 3.56 3.90 3.80 4.00 0.60", "O 118 (In2Zn2) 2.95 -1.89 -1.95 -1.87 -2.03 0.68", "O 106 (In2Zn) 3.01 5.13 4.82 4.40 5.04 0.11", "O 153 (InGaZn2) 3.18 -1.37 -1.58 -1.50 -1.60 0.28", "In 2 (6 O) 3.30 -214 -228 -227 -241 0.81", "O 105 (In2GaZn) 3.40 3.66 3.99 3.83 4.08 0.50", "Zn 42 (4 O) 3.41 21.1 20.8 21.2 21.0 0.70", "Zn 65 (4 O) 3.45 -17.9 -13.5 -13.8 -14.0 0.64", "In 21 (6 O) 3.52 -177 -166 -165 -174 0.82", "O 107 (In4) 3.77 -1.60 1.71 -1.67 1.73 0.97", "Zn 58 (4 O, was 5 O) 3.79 -20.2 -24.3 -24.7 -25.3 0.26", "O 154 (In3Ga) 3.94 2.57 2.73 2.51 2.91 0.56"]}, "run_times": ["r²SCAN ground state, with core levels and field gradients, in VASP, 2 runs (162 atoms): 626 to 709 s each on 16 vCPUs (AMD EPYC, Intel Xeon).", "LAK ground state, with core levels and field gradients, in VASP (162 atoms): 501 s on 16 vCPUs (Intel Xeon).", "HSE06 ground state, with core levels and field gradients, in VASP (162 atoms): 2,886 s on 16 vCPUs (Intel Xeon)."]}